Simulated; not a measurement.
{"formula": "KTaBr3Cl3", "space_group": "R3m", "property": "effective masses", "method": {"name": "r²SCAN+rVV10 without spin–orbit coupling or phonons, as the bare bands' conductivity masses, averaged over each edge's carriers at 300 K", "program": "The DFT code and BoltzTraP2 26.3.1", "known_error": "In our tests against HSE06 with spin–orbit coupling, r²SCAN's mean masses were 8% off for the electrons of 12 semiconductors and 13% off for the holes of nine, which were mostly too light."}, "notes": ["A carrier's mass is the harmonic mean over directions.", "The distance to the next band is the least at one k-point, among the states within 0.1 eV of the edge.", "Spin–orbit coupling on its heavy atoms can change the masses markedly.", "Coordinates of k are in the reciprocal axes of the conventional cell.", "The remaining notes are on the crystal's structure and ground state.", "The gap of a halide in r²SCAN+rVV10 is typically 25 to 35% too narrow, by our tests.", "With spin–orbit coupling a gap in r²SCAN+rVV10 is usually too narrow, so it needn't be nearer the real one than the gap without."], "caution": "Some of these results are doubtful; see the notes after them.", "values": {"electron_mass_mₑ": 1.6, "electron_masses_by_direction_mₑ": {"in the ab plane": 1.6, "along c": 1.6}, "electron_density_of_states_mass_mₑ": 7.3, "effective_density_of_conduction_states_at_300_K_per_cm3": 5e+20, "conduction_bottom_at": "zone-boundary point k = (0, 0.5, 1)", "distance_to_the_next_conduction_band_eV": 0.0, "hole_mass_mₑ": 1.7, "hole_masses_by_direction_mₑ": {"in the ab plane": 1.3, "along c": 3.5}, "hole_density_of_states_mass_mₑ": 2.0, "effective_density_of_valence_states_at_300_K_per_cm3": 7.2e+19, "valence_top_at": "Γ", "distance_to_the_next_valence_band_eV": 0.09}, "structure": {"cell": {"a": 7.167, "c": 17.391}, "sites": [["K", "3a", 0, 0, 0], ["Ta", "3a", 0, 0, 0.2524], ["Br", "9b", 0.1689, 0.8311, 0.8341], ["Cl", "9b", 0.156, 0.844, 0.329]], "relaxed_in": "r²SCAN+rVV10", "starting_structure": "a calculated one, made by putting other elements into a structure from the Materials Project or the Crystallography Open Database and relaxing it with the learned potential PET-OMat"}, "ground_state": {"method": "r²SCAN+rVV10", "program": "dft", "energy_above_hull_meV_per_atom": 30, "magnetic_order": "none"}, "notes_on_the_results": {"notes": ["With spin–orbit coupling the conduction bottom is at Γ, so the electrons' masses may differ from these."]}, "run_times": {"this_property": ["r²SCAN+rVV10 single point with band energies (8 atoms, 50 k-points, bands at 32 k-points): 15 s on 4 vCPUs (Intel Xeon).", "r²SCAN+rVV10 single point with band energies, 4 runs (8 atoms, 50 k-points): from 11 s (bands at 320 k-points) to 23 s (bands at 258 k-points) on 16 vCPUs, summing to 60 s.", "BoltzTraP2, band interpolation and Boltzmann transport (8 atoms, 6 bands, 447 irreducible k-points): 4 s on 4 vCPUs (AMD EPYC).", "Together these used 17 vCPU-minutes."]}}